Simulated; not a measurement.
{"formula": "SrAl12O19", "space_group": "P6_3mc", "property": "Raman spectrum", "method": {"name": "harmonic modes at Γ, from force constants, Born charges and Raman tensors by perturbation theory in r²SCAN, with Placzek's formula for a powder's areas at 532 nm and 300 K, off resonance", "program": "The DFT code for the Raman tensors for the vibrations, the Born charges and the permittivity for the crystal's structure, with our own scripts for the modes, their symmetries and their areas", "known_error": "In our tests on 40 insulators, half of 110 measured Raman lines were met within 1.4%, and nine in ten within 7%; the line of largest area was the one that is measured strongest in 8 of 10 crystals (whose spectra we took from memory), and no efficiency was set against a measured one."}, "notes": ["Strongest means of largest area. Widths aren't calculated, and a narrow line may stand taller.", "Only a few kinds of bond are examined in naming a mode's motion, so it may also stretch others.", "Stability away from Γ wasn't calculated.", "The remaining notes are on the crystal's structure and ground state.", "The gap in r²SCAN is typically 20 to 30% too narrow, by our tests."], "caution": "Some of these results are doubtful; see the notes after them.", "values": {"lines_allowed_by_symmetry": 87, "strongest_line_cm-1": 191, "strongest_line_percent_of_area": 17, "strongest_line_efficiency_1e-9_per_cm_per_sr": 5.4, "total_efficiency_1e-9_per_cm_per_sr": 32, "lines": [{"frequency_cm-1": 73, "symmetry": "E2", "area_percent_of_strongest": "<1", "kinetic_energy_and_motion": "Al 51%, O 48%"}, {"frequency_cm-1": 81, "symmetry": "E2", "area_percent_of_strongest": 10, "kinetic_energy_and_motion": "Sr 43%, Al 31%, O 26%"}, {"frequency_cm-1": 122, "symmetry": "E1", "area_percent_of_strongest": 12, "kinetic_energy_and_motion": "Sr 79%"}, {"frequency_cm-1": 129, "symmetry": "A1", "area_percent_of_strongest": 42, "kinetic_energy_and_motion": "Sr 75%, Al 20%"}, {"frequency_cm-1": 140, "symmetry": "E1", "area_percent_of_strongest": 14, "kinetic_energy_and_motion": "Al 53%, O 47%"}, {"frequency_cm-1": 142, "symmetry": "E2", "area_percent_of_strongest": 1, "kinetic_energy_and_motion": "Sr 53%, Al 24%, O 23%"}, {"frequency_cm-1": 191, "symmetry": "A1", "area_percent_of_strongest": 100, "kinetic_energy_and_motion": "Al 66%, O 23%"}, {"frequency_cm-1": 204, "symmetry": "E1", "area_percent_of_strongest": 8, "kinetic_energy_and_motion": "O 47%, Al 47%"}, {"frequency_cm-1": 228, "symmetry": "E2", "area_percent_of_strongest": 3, "kinetic_energy_and_motion": "Al 51%, O 49%"}, {"frequency_cm-1": 233, "symmetry": "E2", "area_percent_of_strongest": 7, "kinetic_energy_and_motion": "O 64%, Al 35%"}, {"frequency_cm-1": 252, "symmetry": "E1", "area_percent_of_strongest": "<1", "kinetic_energy_and_motion": "O 67%, Al 33%"}, {"frequency_cm-1": 279, "symmetry": "E2", "area_percent_of_strongest": "<1", "kinetic_energy_and_motion": "Al 63%, O 37%"}, {"frequency_cm-1": 281, "symmetry": "A1", "area_percent_of_strongest": 12, "kinetic_energy_and_motion": "Al 60%, O 40%"}, {"frequency_cm-1": 285, "symmetry": "E1", "area_percent_of_strongest": "<1", "kinetic_energy_and_motion": "Al 55%, O 44%"}, {"frequency_cm-1": 292, "symmetry": "E2", "area_percent_of_strongest": "<1", "kinetic_energy_and_motion": "Al 51%, O 48%"}, {"frequency_cm-1": 293, "symmetry": "E1", "area_percent_of_strongest": 2, "kinetic_energy_and_motion": "Al 64%, O 36%"}, {"frequency_cm-1": 318, "symmetry": "E2", "area_percent_of_strongest": 2, "kinetic_energy_and_motion": "Al 63%, O 37%"}, {"frequency_cm-1": 319, "symmetry": "E1", "area_percent_of_strongest": 4, "kinetic_energy_and_motion": "Al 76%, O 24%"}, {"frequency_cm-1": 321, "symmetry": "A1", "area_percent_of_strongest": 4, "kinetic_energy_and_motion": "Al 67%, O 33%"}, {"frequency_cm-1": 325, "symmetry": "A1", "area_percent_of_strongest": 22, "kinetic_energy_and_motion": "Al 59%, O 41%"}, {"frequency_cm-1": 328, "symmetry": "E2", "area_percent_of_strongest": "<1", "kinetic_energy_and_motion": "Al 53%, O 47%"}, {"frequency_cm-1": 330, "symmetry": "E1", "area_percent_of_strongest": 6, "kinetic_energy_and_motion": "O 64%, Al 36%"}, {"frequency_cm-1": 337, "symmetry": "E2", "area_percent_of_strongest": "<1", "kinetic_energy_and_motion": "Al 58%, O 42%"}, {"frequency_cm-1": 339, "symmetry": "E1", "area_percent_of_strongest": "<1", "kinetic_energy_and_motion": "O 51%, Al 49%"}, {"frequency_cm-1": 346, "symmetry": "E1", "area_percent_of_strongest": "<1", "kinetic_energy_and_motion": "Al 62%, O 38%"}, {"frequency_cm-1": 347, "symmetry": "A1", "area_percent_of_strongest": "<1", "kinetic_energy_and_motion": "Al 69%, O 31%"}, {"frequency_cm-1": 347, "symmetry": "E2", "area_percent_of_strongest": 8, "kinetic_energy_and_motion": "O 75%, Al 25%"}, {"frequency_cm-1": 350, "symmetry": "E1", "area_percent_of_strongest": 17, "kinetic_energy_and_motion": "O 78%, Al 22%"}, {"frequency_cm-1": 361, "symmetry": "E2", "area_percent_of_strongest": 2, "kinetic_energy_and_motion": "O 55%, Al 45%"}, {"frequency_cm-1": 377, "symmetry": "E1", "area_percent_of_strongest": 1, "kinetic_energy_and_motion": "O 71%, Al 29%"}, {"frequency_cm-1": 382, "symmetry": "E2", "area_percent_of_strongest": 1, "kinetic_energy_and_motion": "O 73%, Al 27%"}, {"frequency_cm-1": 390, "symmetry": "E1", "area_percent_of_strongest": "<1", "kinetic_energy_and_motion": "Al 56%, O 44%"}, {"frequency_cm-1": 392, "symmetry": "E2", "area_percent_of_strongest": 1, "kinetic_energy_and_motion": "Al 53%, O 47%"}, {"frequency_cm-1": 425, "symmetry": "E2", "area_percent_of_strongest": "<1", "kinetic_energy_and_motion": "O 64%, Al 36%"}, {"frequency_cm-1": 427, "symmetry": "E1", "area_percent_of_strongest": 6, "kinetic_energy_and_motion": "O 83%, Al 17%"}, {"frequency_cm-1": 431, "symmetry": "A1", "area_percent_of_strongest": 6, "kinetic_energy_and_motion": "O 58%, Al 42%"}, {"frequency_cm-1": 438, "symmetry": "E2", "area_percent_of_strongest": "<1", "kinetic_energy_and_motion": "O 57%, Al 43%"}, {"frequency_cm-1": 453, "symmetry": "A1", "area_percent_of_strongest": 4, "kinetic_energy_and_motion": "O 60%, Al 40%"}, {"frequency_cm-1": 455, "symmetry": "E1", "area_percent_of_strongest": 1, "kinetic_energy_and_motion": "O 69%, Al 30%"}, {"frequency_cm-1": 455, "symmetry": "E2", "area_percent_of_strongest": 15, "kinetic_energy_and_motion": "O 72%, Al 27%"}, {"frequency_cm-1": 460, "symmetry": "E1", "area_percent_of_strongest": 5, "kinetic_energy_and_motion": "O 59%, Al 41%"}, {"frequency_cm-1": 465, "symmetry": "E1", "area_percent_of_strongest": 1, "kinetic_energy_and_motion": "O 56%, Al 44%"}, {"frequency_cm-1": 475, "symmetry": "A1", "area_percent_of_strongest": 2, "kinetic_energy_and_motion": "O 83%, Al 17%"}, {"frequency_cm-1": 488, "symmetry": "E2", "area_percent_of_strongest": 23, "kinetic_energy_and_motion": "O 62%, Al 38%"}, {"frequency_cm-1": 506, "symmetry": "A1", "area_percent_of_strongest": 3, "kinetic_energy_and_motion": "O 55%, Al 45%"}, {"frequency_cm-1": 515, "symmetry": "E2", "area_percent_of_strongest": "<1", "kinetic_energy_and_motion": "O 74%, Al 26%; stretches Al–O"}, {"frequency_cm-1": 522, "symmetry": "E1", "area_percent_of_strongest": "<1", "kinetic_energy_and_motion": "O 73%, Al 27%"}, {"frequency_cm-1": 525, "symmetry": "E2", "area_percent_of_strongest": "<1", "kinetic_energy_and_motion": "O 60%, Al 40%"}, {"frequency_cm-1": 528, "symmetry": "E1", "area_percent_of_strongest": 1, "kinetic_energy_and_motion": "O 54%, Al 46%; stretches Al–O"}, {"frequency_cm-1": 532, "symmetry": "A1", "area_percent_of_strongest": 4, "kinetic_energy_and_motion": "Al 62%, O 38%"}, {"frequency_cm-1": 553, "symmetry": "E1", "area_percent_of_strongest": "<1", "kinetic_energy_and_motion": "O 72%, Al 28%"}, {"frequency_cm-1": 553, "symmetry": "E2", "area_percent_of_strongest": "<1", "kinetic_energy_and_motion": "O 71%, Al 29%"}, {"frequency_cm-1": 569, "symmetry": "A1", "area_percent_of_strongest": "<1", "kinetic_energy_and_motion": "O 52%, Al 48%; stretches Al–O"}, {"frequency_cm-1": 571, "symmetry": "E1", "area_percent_of_strongest": 4, "kinetic_energy_and_motion": "O 66%, Al 34%; stretches Al–O"}, {"frequency_cm-1": 573, "symmetry": "E2", "area_percent_of_strongest": "<1", "kinetic_energy_and_motion": "O 65%, Al 35%; stretches Al–O"}, {"frequency_cm-1": 577, "symmetry": "A1", "area_percent_of_strongest": 1, "kinetic_energy_and_motion": "O 71%, Al 28%; stretches Al–O"}, {"frequency_cm-1": 608, "symmetry": "E2", "area_percent_of_strongest": "<1", "kinetic_energy_and_motion": "Al 53%, O 47%"}, {"frequency_cm-1": 610, "symmetry": "E1", "area_percent_of_strongest": "<1", "kinetic_energy_and_motion": "Al 53%, O 47%"}, {"frequency_cm-1": 620, "symmetry": "E1", "area_percent_of_strongest": "<1", "kinetic_energy_and_motion": "O 64%, Al 36%"}, {"frequency_cm-1": 623, "symmetry": "E2", "area_percent_of_strongest": 3, "kinetic_energy_and_motion": "O 62%, Al 38%"}, {"frequency_cm-1": 626, "symmetry": "E1", "area_percent_of_strongest": 2, "kinetic_energy_and_motion": "O 67%, Al 33%; stretches Al–O"}, {"frequency_cm-1": 626, "symmetry": "E2", "area_percent_of_strongest": 6, "kinetic_energy_and_motion": "O 66%, Al 34%; stretches Al–O"}, {"frequency_cm-1": 647, "symmetry": "A1", "area_percent_of_strongest": 7, "kinetic_energy_and_motion": "O 88%"}, {"frequency_cm-1": 662, "symmetry": "A1", "area_percent_of_strongest": 1, "kinetic_energy_and_motion": "Al 71%, O 29%; stretches Al–O"}, {"frequency_cm-1": 673, "symmetry": "E1", "area_percent_of_strongest": 3, "kinetic_energy_and_motion": "O 76%, Al 24%; stretches Al–O"}, {"frequency_cm-1": 673, "symmetry": "E2", "area_percent_of_strongest": 12, "kinetic_energy_and_motion": "O 77%, Al 23%; stretches Al–O"}, {"frequency_cm-1": 680, "symmetry": "A1", "area_percent_of_strongest": 3, "kinetic_energy_and_motion": "O 61%, Al 39%; stretches Al–O"}, {"frequency_cm-1": 682, "symmetry": "E1", "area_percent_of_strongest": "<1", "kinetic_energy_and_motion": "O 74%, Al 26%; stretches Al–O"}, {"frequency_cm-1": 683, "symmetry": "E2", "area_percent_of_strongest": 1, "kinetic_energy_and_motion": "O 71%, Al 29%; stretches Al–O"}, {"frequency_cm-1": 685, "symmetry": "E2", "area_percent_of_strongest": 1, "kinetic_energy_and_motion": "O 78%, Al 22%; stretches Al–O"}, {"frequency_cm-1": 687, "symmetry": "E1", "area_percent_of_strongest": "<1", "kinetic_energy_and_motion": "O 75%, Al 25%; stretches Al–O"}, {"frequency_cm-1": 704, "symmetry": "A1", "area_percent_of_strongest": 1, "kinetic_energy_and_motion": "Al 86%; stretches Al–O"}, {"frequency_cm-1": 705, "symmetry": "E2", "area_percent_of_strongest": 4, "kinetic_energy_and_motion": "O 79%, Al 21%; stretches Al–O"}, {"frequency_cm-1": 706, "symmetry": "E1", "area_percent_of_strongest": "<1", "kinetic_energy_and_motion": "O 78%, Al 22%; stretches Al–O"}, {"frequency_cm-1": 730, "symmetry": "E2", "area_percent_of_strongest": "<1", "kinetic_energy_and_motion": "O 81%, Al 19%; stretches Al–O"}, {"frequency_cm-1": 731, "symmetry": "E1", "area_percent_of_strongest": 2, "kinetic_energy_and_motion": "O 80%, Al 20%; stretches Al–O"}, {"frequency_cm-1": 737, "symmetry": "E1", "area_percent_of_strongest": 3, "kinetic_energy_and_motion": "O 83%, Al 17%; stretches Al–O"}, {"frequency_cm-1": 739, "symmetry": "E2", "area_percent_of_strongest": "<1", "kinetic_energy_and_motion": "O 81%, Al 19%; stretches Al–O"}, {"frequency_cm-1": 747, "symmetry": "A1", "area_percent_of_strongest": 2, "kinetic_energy_and_motion": "O 67%, Al 33%; stretches Al–O"}, {"frequency_cm-1": 760, "symmetry": "A1", "area_percent_of_strongest": 23, "kinetic_energy_and_motion": "O 86%; stretches Al–O"}, {"frequency_cm-1": 761, "symmetry": "E2", "area_percent_of_strongest": 5, "kinetic_energy_and_motion": "O 61%, Al 39%; stretches Al–O"}, {"frequency_cm-1": 762, "symmetry": "E1", "area_percent_of_strongest": 1, "kinetic_energy_and_motion": "O 61%, Al 39%; stretches Al–O"}, {"frequency_cm-1": 782, "symmetry": "A1", "area_percent_of_strongest": 2, "kinetic_energy_and_motion": "O 96%; stretches Al–O"}, {"frequency_cm-1": 807, "symmetry": "A1", "area_percent_of_strongest": 27, "kinetic_energy_and_motion": "O 95%; stretches Al–O"}, {"frequency_cm-1": 820, "symmetry": "A1", "area_percent_of_strongest": 14, "kinetic_energy_and_motion": "O 91%; stretches Al–O"}, {"frequency_cm-1": 838, "symmetry": "A1", "area_percent_of_strongest": "<1", "kinetic_energy_and_motion": "O 74%, Al 26%; stretches Al–O"}, {"frequency_cm-1": 870, "symmetry": "A1", "area_percent_of_strongest": 96, "kinetic_energy_and_motion": "O 67%, Al 33%; stretches Al–O"}], "optical_modes_by_where_symmetry_allows_them": {"Raman": "32E2", "Raman and infrared": "24A1 + 31E1", "neither Raman nor infrared": "7A2 + 25B1 + 7B2"}, "mean_electronic_permittivity": 3.08}, "structure": {"cell": {"a": 5.567, "c": 22.023}, "sites": [["Sr", "2b", "1/3", "2/3", 0.0002], ["Al", "2a", 0, 0, 0.0132], ["Al", "2a", 0, 0, 0.2527], ["Al", "2b", "1/3", "2/3", 0.2807], ["Al", "2b", "1/3", "2/3", 0.4433], ["Al", "2b", "1/3", "2/3", 0.5621], ["Al", "2b", "1/3", "2/3", 0.7245], ["Al", "6c", 0.1676, 0.8324, 0.8612], ["Al", "6c", 0.1693, 0.8307, 0.1445], ["O", "2a", 0, 0, 0.1027], ["O", "2a", 0, 0, 0.3989], ["O", "2b", "1/3", "2/3", 0.1981], ["O", "2b", "1/3", "2/3", 0.8068], ["O", "6c", 0.1546, 0.8454, 0.7001], ["O", "6c", 0.1555, 0.8445, 0.3035], ["O", "6c", 0.1809, 0.8191, 0.5036], ["O", "6c", 0.4976, 0.5024, 0.1047], ["O", "6c", 0.4979, 0.5021, 0.9007]], "relaxed_in": "r²SCAN", "starting_structure": "a calculated one from the Alexandria database"}, "ground_state": {"method": "r²SCAN", "program": "dft", "energy_above_hull_meV_per_atom": 0, "magnetic_order": "none"}, "notes_on_the_results": {"notes": ["The line at 870 cm⁻¹ is 96% as strong as the strongest, so a small error could make them change places.", "In the vibration at 191 cm⁻¹, with the largest move of an atom taken as 0.1 Å, the first-order changes of length include −0.02 to +0.09 Å for Al–O (1.76 to 2.01 Å long, and changing most at 1.97) and −0.03 to +0.02 Å for Sr–O (2.71 to 2.79 Å long, and changing most at 2.71).", "For the three strongest lines, the sites with at least 15% of the kinetic energy are: Al1 (58%) in the A1 line at 191 cm⁻¹; O8 (33%) and O9 (21%) in the A1 line at 870 cm⁻¹; Sr (75%) and Al1 (16%) in the A1 line at 129 cm⁻¹. An element's sites are numbered in the structure's order.", "Polar modes are given at their transverse frequencies, with only the Raman area that is scattered within about 15 cm⁻¹ of those. Their longitudinal and oblique waves scatter at other frequencies, up to 914 cm⁻¹, and are left out of the lines, the total and the shares.", "The structure was relaxed with older ones, and in this build has forces of up to 0.02 eV/Å. The vibrations, the Born charges and the permittivity have the older ones too."]}, "run_times": {"this_property": ["r²SCAN DFPT Γ-point phonons, permittivity and Born charges with their ground state (64 atoms, 16 k-points, further k-points of its own for the field's response): 2.2 min on 16 vCPUs (AMD EPYC).", "r²SCAN DFPT Raman tensors and χ⁽²⁾ with their ground state (64 atoms, 9 k-points, further k-points of its own for the field's response): 3.3 min on 16 vCPUs (Intel Xeon).", "Together these used 87 vCPU-minutes."]}}